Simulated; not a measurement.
{"formula": "Rb4Fe2S5", "space_group": "P-1", "property": "relaxed structure and formation energy", "method": {"name": "r²SCAN+rVV10", "program": "dft", "known_error": "On compounds with a large volume per atom in our tests, it missed measured formation enthalpies by 0.06 eV per atom and volumes by 1.7% on average. Its competing phases and elements may have used any of our builds. Put on one zero, their energies agreed within 0.13 meV per atom in nine of ten, but about one magnetic run in fifty ended in another state."}, "notes": ["The hull is built from a list of measured and predicted phases of these elements, in the same method. Most of those were relaxed by a learned potential and then loosely by DFT, which in a few left the potential's cell as it was.", "In our tests the cohesive energies of 22 transition metals missed by 0.4 eV per atom on average, and a compound carries its elements' errors in proportion.", "A label such as Rb1 counts that element's sites, in the structure's order.", "The formation energy is relative to bcc Rb, ferromagnetic bcc Fe and orthorhombic S₈.", "Our list of phases has no other structure of this formula, so none was compared.", "Without a U, the gap in r²SCAN+rVV10 of a compound with moments on an open d shell can be several times too narrow.", "r²SCAN+rVV10 can choose the wrong magnetic order, or give one to a crystal that really has none."], "values": {"formation_energy_eV_per_atom": -1.144, "energy_above_hull_meV_per_atom": 0, "cohesive_energy_eV_per_atom": 3.74, "band_gap_eV": 1.29, "gap_is_direct": false, "least_direct_gap_eV": 1.31, "density_g_per_cm3": 3.29, "volume_Å3_per_atom": 28.19, "magnetic_order": "antiferromagnetic", "kind_of_order_is_decided_in_this_method": true, "net_moment_μB_per_formula_unit": 0.0, "dimensions_of_bonding": 3, "is_polar": false, "nearest_neighbours_Å": {"Fe–S": 2.21, "Rb–S": 3.14}, "neighbours": {"Rb1": "7 S at 3.14 to 3.78 Å and 1 Rb at 3.67 Å", "Rb2": "8 S at 3.25 to 3.94 Å, 2 Fe at 3.76 Å and 2 Rb at 3.92 and 4.01 Å", "Rb3": "6 S at 3.22 to 3.63 Å [2 more S at 4.06 to 4.10 Å]", "Rb4": "5 S at 3.20 to 3.36 Å and 1 Rb at 3.35 Å", "Fe1": "4 S (1 at 2.21, 2 at 2.25 and 1 at 2.26 Å) and 2 Fe at 2.79 and 2.86 Å [FeS₄ tetrahedron, angles 103 to 115°]", "Fe2": "4 S at 2.22 to 2.31 Å and 1 Fe at 2.86 Å [FeS₄ tetrahedron, angles 100 to 114°]", "S1": "2 Fe at 2.21 and 2.27 Å (79° apart) and 5 Rb at 3.40 to 3.84 Å", "S2 and S5": "1 Fe at 2.22 to 2.23 Å and 6 Rb at 3.14 to 3.48 Å", "S3": "2 Fe at 2.25 and 2.26 Å (76° apart) and 4 Rb at 3.30 to 3.41 Å", "S4": "2 Fe at 2.25 and 2.31 Å (78° apart) and 5 Rb (1 at 3.20 and 4 at 3.59 to 3.94 Å)"}, "lowest_mixture_of_other_formulas": [{"formula": "Rb3FeS3", "space_group": "Cmce", "share_of_atoms": 0.636, "formation_energy_eV_per_atom": -1.191, "structure_is_from": "the Materials Project"}, {"formula": "RbFeS2", "space_group": "C2/c", "share_of_atoms": 0.364, "formation_energy_eV_per_atom": -1.054, "structure_is_from": "the Materials Project"}], "energy_above_that_mixture_meV_per_atom": -2}, "structure": {"cell": {"a": 7.27, "b": 8.558, "c": 10.34, "alpha": 77.73, "beta": 85.51, "gamma": 81}, "sites": [["Rb", "2i", 0.0492, 0.1101, 0.2538], ["Rb", "2i", 0.2188, 0.575, 0.3713], ["Rb", "2i", 0.4033, 0.7902, 0.9898], ["Rb", "2i", 0.4161, 0.8342, 0.5838], ["Fe", "2i", 0.0915, 0.4188, 0.9043], ["Fe", "2i", 0.2689, 0.2341, 0.7174], ["S", "2i", 0.0861, 0.1614, 0.9025], ["S", "2i", 0.1476, 0.1975, 0.5368], ["S", "2i", 0.2034, 0.4485, 0.0932], ["S", "2i", 0.2694, 0.5023, 0.7226], ["S", "2i", 0.4491, 0.909, 0.259]], "relaxed_in": "r²SCAN+rVV10", "before_relaxation": {"source": "a calculated one from the Materials Project", "space_group": "P-1", "cell": {"a": 7.508, "b": 8.463, "c": 10.374, "alpha": 77.81, "beta": 84.29, "gamma": 80.41}, "sites": [["Rb", "2i", 0.0566, 0.1091, 0.2566], ["Rb", "2i", 0.2091, 0.5767, 0.3687], ["Rb", "2i", 0.4092, 0.7873, 0.9875], ["Rb", "2i", 0.4225, 0.8304, 0.5868], ["Fe", "2i", 0.0885, 0.4142, 0.9071], ["Fe", "2i", 0.2691, 0.2345, 0.7218], ["S", "2i", 0.0886, 0.1544, 0.9045], ["S", "2i", 0.1552, 0.1945, 0.5435], ["S", "2i", 0.1959, 0.4548, 0.0879], ["S", "2i", 0.2587, 0.5032, 0.7277], ["S", "2i", 0.4532, 0.9034, 0.2592]]}}, "notes_on_the_results": {"notes": ["DFT reaches this structure both by itself and after a learned potential has taken the relaxation's first steps. No distortion of lower symmetry was looked for, except any that an order of spins or orbitals brings, so the crystal may be unstable against one.", "Through its 4 S, Fe1 shares edges with 2 Fe. Through its 4 S, Fe2 shares an edge with 1 Fe. That count leaves out Rb.", "The band gap is indirect, from the zone-boundary point k = (0, 0, 0.5) to the zone-boundary point k = (0, 0.5, 0.5). The least direct gap lies at the zone-boundary point k = (0, 0, 0.5). Here k is in the reciprocal axes of the conventional cell."]}, "run_times": {"relaxation_and_ground_state": ["The learned potential PET-OMat, first guess at the structure, which DFT may not use (22 atoms): 9 s on 4 vCPUs (Intel Xeon).", "r²SCAN+rVV10 single point, 109 runs: from 10 s (22 atoms, 36 k-points, light settings) to 2.0 min (44 atoms, 45 k-points, spin-polarised, light settings) on 16 vCPUs, summing to 70 min.", "r²SCAN+rVV10 relaxation, 15 runs (spin-polarised): from 24 s (22 atoms, 36 k-points, 3 steps) to 2.0 min (44 atoms, 24 k-points, 7 steps) on 16 vCPUs (AMD EPYC), summing to 14 min.", "r²SCAN+rVV10 single point with band energies, 2 runs (22 atoms, 72 k-points, spin-polarised): 1.8 min (bands at 61 k-points) and 1.9 min (bands at 96 k-points) on 16 vCPUs (AMD EPYC).", "Together these used 24 vCPU-hours."]}}